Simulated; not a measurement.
{"conductor": "Ti (hcp)", "space_group": "P6_3/mmc (194)", "shape": "a free-standing wire along [10-10]", "atoms_in_the_bare_cut's_repeat": "Ti8", "nominal_diameter_nm_at_r²SCAN's_lattice": 0.59, "series": ["The wires of Ti (hcp) along [10-10]"], "about": "The ballistic conductance counts the channels that are open along the current, with the atoms at rest. It's the most that this perfect periodic structure could pass, with ideal contacts, and isn't a resistivity: a real line conducts far less once it's longer than a mean free path, and roughness can scatter its surface's states most.", "method": "Plane-wave PAW DFT in VASP, in r²SCAN, PBEsol and RPBE, at 450 eV, with the datasets Ti_pv, about 11 Å of vacuum and no dipole correction. The structure is r²SCAN's, and in PBEsol and RPBE it's scaled evenly to that method's own bulk volume, without being relaxed again. The self-consistent run, which gives the work function, has a Gaussian smearing of 0.06 eV, and k-points that span 60 Å or more. In its fixed potential we took the bands and their slopes at 57 k-points in r²SCAN, on a mesh that is 5 times as fine near the Fermi level. Our own script then continued each level linearly across its cell of that mesh, found the chemical potential at 300 K, and averaged the number of open channels over the electrons' energies. The bulk's values are calculated likewise, along the same direction. The nominal diameter and cross-section are those of a cylinder that holds the conductor's atoms at the bulk's mean volume for an atom. The excess energy is at 0 K, over as much of the bulk crystal as its atoms make. 1 fΩ m² is 10⁻¹⁵ Ω m², and one quantum is 77.5 µS.", "structure_found_by": "Of the round cuts of about this diameter through the crystal, we took the one that breaks the fewest bonds for its girth, by a count of bonds and not by DFT. It keeps r²SCAN's bulk lattice along its axis, in the shortest repeat. PBEsol relaxed all its atoms, both as cut and from a shaken start with no symmetry. The shaken one ended 0.445 eV lower, and r²SCAN then relaxed that. Longer repeats and other packings weren't searched, so it needn't be the lowest form, and a real wire might reconstruct or break up. r²SCAN's relaxation has 0.1 eV of smearing, and k-points that span 80 Å or more. With those it also tried a start with parallel moments and one with mixed signs, and larger moments where a start didn't settle. The cell is 0.263 eV lower with moments, so it was relaxed again with them, and the other methods start from those. Each method's final run also started from larger moments, whose state is taken, with no further relaxation, if it's over 3 meV lower. r²SCAN was also searched again with its final run's settings, from parallel and mixed moments, and the lowest settled state is taken if it's over 3 meV lower, in that method alone and with no further relaxation. Another magnetic order may be lower still.", "tests": "Our sums gave free electrons' exact conductance within 1% in one, two and three dimensions, but they can miscount at a node or a small gap, usually upwards, unless the mesh there is very fine. Several metals' bulk conductances are within about 1% of those that a second code, our DFT code, gave by another method, and CoSi's and CuAl2's within 3%. A finer mesh moved most tested bulks' by at most about 1%. In six wires, of Cu, Ru, Mo, NiAl, CoSi and NbAs, a cutoff of 600 eV, 5 Å more vacuum or denser k-points in the self-consistent run moved r²SCAN's conductance by at most 1.3%, its excess energy by 0.2% and its work function by 0.09 eV (2%). Two other settings matter more. ", "lab_check": "The conductance hasn't been checked against measurements. The work functions missed our check, on 24 clean faces of ten elements, in films of 1.5 nm or more, against Derry, Kern and Worth's recommended values (as arXiv:1902.07811 quotes them). On average r²SCAN's were 0.28 eV (5.9%) off, PBEsol's 0.20 eV (4.2%) and RPBE's 0.41 eV (8.7%), mostly too low, where our mark was 5%. Their changes between faces were 38 to 43% off, against a mark of 35%, though about 89% had the right sign.", "doubts": ["Some of these results are doubtful; see the notes after them."], "results": {"r²SCAN": {"ballistic_conductance_along": {"[10-10]": {"in_quanta_of_2e2_over_h": 0.996, "per_area_of_the_cross_section_per_fOhm_m2": 0.283, "the_bulk's_per_fOhm_m2": 0.595, "over_the_bulk's": 0.477, "quanta_with_the_chemical_potential_shifted_by_eV": {"-0.2": 0.751, "-0.1": 0.988, "+0.1": 0.872, "+0.2": 0.651}, "percent_in_the_up_spin": 50, "conductivity_over_the_bulk's_if_all_states_had_one_lifetime": 0.304}}, "density_of_states_at_the_chemical_potential_per_eV_and_atom_of_the_conductor": 0.391, "the_bulk's_density_of_states": 0.801, "work_function_eV": 3.26, "excess_energy_eV_per_atom": 1.548, "excess_energy_per_nominal_surface_J_m2": 2.11, "moments_in_the_atoms'_spheres_muB": {"least": -0.76, "most": 0.79, "sum": 1.12}}, "PBEsol": {"lengths_scaled_by": 0.9885, "ballistic_conductance_along": {"[10-10]": {"in_quanta_of_2e2_over_h": 1.69, "per_area_of_the_cross_section_per_fOhm_m2": 0.492, "the_bulk's_per_fOhm_m2": 0.63, "over_the_bulk's": 0.781, "quanta_with_the_chemical_potential_shifted_by_eV": {"-0.2": 3.22, "-0.1": 2.4, "+0.1": 1.18, "+0.2": 1.18}, "percent_in_the_up_spin": 61, "conductivity_over_the_bulk's_if_all_states_had_one_lifetime": 0.418}}, "density_of_states_at_the_chemical_potential_per_eV_and_atom_of_the_conductor": 1.23, "the_bulk's_density_of_states": 0.924, "work_function_eV": 3.37, "excess_energy_eV_per_atom": 1.572, "excess_energy_per_nominal_surface_J_m2": 2.19, "moments_in_the_atoms'_spheres_muB": {"least": -0.1, "most": 0.44, "sum": 0.89}}, "RPBE": {"lengths_scaled_by": 1.0106, "ballistic_conductance_along": {"[10-10]": {"in_quanta_of_2e2_over_h": 1.13, "per_area_of_the_cross_section_per_fOhm_m2": 0.316, "the_bulk's_per_fOhm_m2": 0.601, "over_the_bulk's": 0.526, "quanta_with_the_chemical_potential_shifted_by_eV": {"-0.2": 2.36, "-0.1": 1.18, "+0.1": 0.735, "+0.2": 0.824}, "percent_in_the_up_spin": 56, "conductivity_over_the_bulk's_if_all_states_had_one_lifetime": 0.292}}, "density_of_states_at_the_chemical_potential_per_eV_and_atom_of_the_conductor": 0.676, "the_bulk's_density_of_states": 0.956, "work_function_eV": 3.18, "excess_energy_eV_per_atom": 1.363, "excess_energy_per_nominal_surface_J_m2": 1.82, "moments_in_the_atoms'_spheres_muB": {"least": -0.5, "most": 0.55, "sum": 0.97}}}, "agreement_on_the_conductance_per_area": {"[10-10]": {"range_across_methods_as_percent_of_their_mean": 57, "it_is": "below the bulk's in every method"}}, "inside_the_wire": {"about": "In r²SCAN. The shares of the conductance along [10-10] weigh each state by its projections on the atoms' spheres, which favour d orbitals.", "a_bond_joins_atoms_of_the_ideal_cut_within_A": 3.45, "percent_of_the_bulk's_bonds_lost": 46, "mean_change_in_a_bond's_length_percent": -2.8, "widest_distance_across_between_nuclei_A": 4.7, "percent_of_atoms_that_lost_a_bond": 100, "percent_of_the_conductance_on_those": 100}, "structure_in_r²SCAN": {"repeat_A": [[5.0848, 0.0, 0.0]], "currents'_directions": {"[10-10]": [1.0, 0.0, 0.0]}, "atoms_A": [["Ti", 1.861, 3.311, 5.299], ["Ti", 3.174, 3.597, 7.922], ["Ti", 0.675, 4.741, 8.517], ["Ti", 4.44, 4.44, 5.847], ["Ti", 3.869, 1.828, 6.022], ["Ti", 0.675, 2.335, 7.56], ["Ti", 3.875, 6.19, 7.786], ["Ti", 1.861, 5.652, 6.228]], "their_moments_muB": [-0.73, -0.1, 0.76, -0.25, 0.72, 0.8, 0.72, -0.76]}, "notes_on_the_results": {"doubts": ["An atom moved by 0.8 Å from the ideal cut, so this has partly rebuilt itself, and may no longer have the named faces or the crystal's packing.", "It has moments in r²SCAN, unlike the bulk in these runs. r²SCAN tends to overestimate a metal's moments, so they may be too large or spurious.", "In r²SCAN a start from larger moments didn't settle or gave no result."]}, "run_times": ["r²SCAN relaxation of a bulk crystal, in VASP, 2 runs (2 atoms): 20 to 37 s each on 16 vCPUs (Intel Xeon).", "r²SCAN bands of a bulk crystal, in VASP (2 atoms): 178 s on 16 vCPUs (AMD EPYC).", "PBEsol relaxation of a bulk crystal, in VASP, 2 runs (2 atoms): 11 to 24 s each on 16 vCPUs (AMD EPYC, Intel Xeon).", "PBEsol bands of a bulk crystal, in VASP (2 atoms): 70 s on 16 vCPUs (AMD EPYC).", "RPBE relaxation of a bulk crystal, in VASP, 2 runs (2 atoms): 8 to 22 s each on 16 vCPUs (AMD EPYC, Intel Xeon).", "RPBE bands of a bulk crystal, in VASP (2 atoms): 111 s on 16 vCPUs (Intel Xeon).", "PBEsol relaxation of a wire, in VASP, 2 runs (8 atoms): 126 to 752 s each on 16 vCPUs (AMD EPYC, Intel Xeon).", "r²SCAN relaxation of a wire, in VASP, 2 runs (8 atoms): 363 to 821 s each on 16 vCPUs (Intel Xeon).", "r²SCAN single point of a wire, in VASP, 5 runs (8 atoms): 321 to 2,595 s each on 16 vCPUs (AMD EPYC, Intel Xeon).", "r²SCAN relaxation of a wire, in VASP, which ended unfinished (8 atoms): 940 s on 16 vCPUs (AMD EPYC).", "r²SCAN bands of a wire, in VASP (8 atoms): 2,186 s on 16 vCPUs (AMD EPYC).", "single point or bands in VASP, with no result: 8,716 s on 16 vCPUs (AMD EPYC).", "r²SCAN single point of a bulk crystal, in VASP (2 atoms): 84 s on 16 vCPUs (Intel Xeon).", "PBEsol bands of a wire, in VASP (8 atoms): 621 s on 16 vCPUs (AMD EPYC).", "PBEsol single point of a wire, in VASP (8 atoms): 115 s on 16 vCPUs (Intel Xeon).", "PBEsol single point of a bulk crystal, in VASP (2 atoms): 43 s on 16 vCPUs (Intel Xeon).", "RPBE bands of a wire, in VASP (8 atoms): 626 s on 16 vCPUs (AMD EPYC).", "RPBE single point of a wire, in VASP (8 atoms): 385 s on 16 vCPUs (AMD EPYC).", "RPBE single point of a bulk crystal, in VASP (2 atoms): 57 s on 16 vCPUs (AMD EPYC)."]}